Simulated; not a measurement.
{"formula": "CaMoF5", "space_group": "C2/c", "property": "a calculation that gave no result", "of": {"calculation": "magnetocrystalline anisotropy", "settings": {"functional": "r2SCAN", "self-consistent": false}}, "method": {"name": "magnetocrystalline anisotropy, for the crystal as relaxed in r²SCAN+U (U = 2.7 eV on Mo)", "program": "dft"}, "notes": ["The remaining notes are on the crystal's structure and ground state.", "The gap in r²SCAN+U may be too narrow, but a U on Mo or W can also open a gap in a crystal that is really a metal.", "r²SCAN+U can choose the wrong magnetic order, or give one to a crystal that really has none."], "caution": "The crystal's structure or ground state is in some doubt; see the notes after the results.", "structure": {"cell": {"a": 9.272, "b": 6.746, "c": 7.821, "beta": 114.61}, "sites": [["Ca", "4e", 0, 0.4625, 0.25], ["Mo", "4a", 0, 0, 0], ["F", "4e", 0, 0.1056, 0.25], ["F", "8f", 0.0108, 0.3035, 0.9684], ["F", "8f", 0.2399, 0.0263, 0.6253]], "relaxed_in": "r²SCAN+U (U = 2.7 eV on Mo)", "starting_structure": "a calculated one from the Alexandria database"}, "ground_state": {"method": "r²SCAN+U", "program": "dft", "energy_above_hull_meV_per_atom": 32, "magnetic_order": "ferromagnetic", "kind_of_order_is_decided_in_this_method": false}, "notes_on_the_results": {"notes": ["The anisotropy is not settled, since second variation couldn't be solved, and self-consistent runs alone aren't made for an order of so low a symmetry. The finest k-mesh has 48 points, with a smearing of 0.05 eV.", "The remaining notes are on the crystal's structure and ground state.", "The magnetic order is undecided, since the lowest states are too close to rank with confidence.", "The gap depends on the order: in r²SCAN+U and on the same k-points, another state, with opposed spins and no net moment, has a gap that is 0.44 eV wider."]}, "run_times": {"this_calculation": ["r²SCAN single point with force-theorem magnetic anisotropy, stopped by an error (14 atoms, 48 k-points, spin-polarised): 18 s on 16 vCPUs (AMD EPYC).", "r²SCAN single point (14 atoms, 48 k-points, spin-polarised): 26 s on 4 vCPUs (AMD EPYC).", "pymatgen, Ewald sums of magnetic dipoles: 1 s on 4 vCPUs (Intel Xeon).", "Together these used 6.6 vCPU-minutes."]}}